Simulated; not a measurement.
{"series": "dissociative adsorption, as the site changes (reaction: SiH₃Cl(g) → SiH₃* + Cl*; crystal: Si; face: (001)-2×1; cover of the other sites: H; site's atoms: Si and Ge)", "what_changes": "the site", "about": "These values are gathered from the members' own records, and the series may have further members that aren't given here. A pair of members is compared in the methods that have both. The methods disagree on it if two put it in opposite orders, each by more than any stated margin, and it's otherwise too close to tell if one is within that margin. Signs are counted likewise. A percentage is null where the mean size is within the margin. Agreement between methods doesn't show that they're right.", "quantities": [{"quantity": "the barrier from the lowest earlier minimum on the surface to the saddle, in eV", "methods_and_checks": [{"for": ["at neighbouring atoms of two dimers in one row (bare Si and bare Ge)"], "about": "Plane-wave PAW DFT on slabs in the DFT code, with no zero-point terms. A learned potential proposed the structures, r²SCAN+rVV10 converged them, and any other method is a single point on those. This sort of step missed our check against measurements. Against 3 measured activation energies of hydrides' and HCl's sticking on Si(001) and Ge(001), with zero-point terms added and the lowest of our mechanisms for each, r²SCAN+rVV10 was off by 0.33 eV on average (98% of their mean size), and too low in each. On the same structures the error was 0.26 eV (77%) in HSE06-D3(BJ), 0.21 eV (62%) in rev-vdW-DF2, 0.19 eV (57%) in RPBE. An apparent activation energy of sticking is only a rough measure of the saddle's energy from the gas. RPBE has no dispersion term, so can put a state that dispersion binds, as it does a large adsorbed molecule, far too high. The methods' agreement is therefore also counted without it."}, {"for": ["at the two atoms of one dimer (bare Si and bare Ge)"], "about": "Plane-wave PAW DFT on slabs in the DFT code, with no zero-point terms. A learned potential proposed the structures, r²SCAN+rVV10 converged them, and any other method is a single point on those. This sort of step missed our check against measurements. Against 3 measured activation energies of hydrides' and HCl's sticking on Si(001) and Ge(001), with zero-point terms added and the lowest of our mechanisms for each, r²SCAN+rVV10 was off by 0.33 eV on average (98% of their mean size), and too low in each. On the same structures the error was 0.26 eV (77%) in HSE06-D3(BJ), 0.21 eV (62%) in rev-vdW-DF2, 0.19 eV (57%) in RPBE. An apparent activation energy of sticking is only a rough measure of the saddle's energy from the gas. RPBE has no dispersion term, so can put a state that dispersion binds, as it does a large adsorbed molecule, far too high. The methods' agreement is therefore also counted without it. A value “on a cluster” is a hybrid's on the slab, corrected to the named method on a cluster that is cut from it, and so isn't independent of that hybrid's."}], "members": [{"member": "at neighbouring atoms of two dimers in one row (bare Si and bare Ge)", "r²SCAN+rVV10": 0.28, "HSE06-D3(BJ)": 0.3, "rev-vdW-DF2": 0.32, "RPBE": 0.19}, {"member": "at the two atoms of one dimer (bare Si and bare Ge)", "r²SCAN+rVV10": 0.19, "CCSD(T) on a cluster": 0.29, "HSE06-D3(BJ)": 0.19, "rev-vdW-DF2": 0.26, "RPBE": 0.27, "ωB97M-V": 0.3}], "agreement": {"margin": 0.03, "all methods but RPBE and CCSD(T) on a cluster": {"on_each_member's_sign": {"agree": 2, "disagree": 0}, "on_each_pair's_order": {"agree": 1, "disagree": 0}}, "all methods": {"on_each_member's_sign": {"agree": 2, "disagree": 0}, "on_each_pair's_order": {"agree": 0, "disagree": 1}}, "HSE06-D3(BJ) against r²SCAN+rVV10": {"on_each_member's_sign": {"agree": 2, "disagree": 0}, "on_each_pair's_order": {"agree": 1, "disagree": 0}, "mean_difference": 0.01, "mean_absolute_difference_as_percent_of_the_mean_size": 4.3, "mean_absolute_difference_in_changes_between_members_as_percent_of_their_mean_size": 22.2}, "rev-vdW-DF2 against r²SCAN+rVV10": {"on_each_member's_sign": {"agree": 2, "disagree": 0}, "on_each_pair's_order": {"agree": 1, "disagree": 0}, "mean_difference": 0.055, "mean_absolute_difference_as_percent_of_the_mean_size": 23.4, "mean_absolute_difference_in_changes_between_members_as_percent_of_their_mean_size": 33.3}, "RPBE against r²SCAN+rVV10": {"on_each_member's_sign": {"agree": 2, "disagree": 0}, "on_each_pair's_order": {"agree": 0, "disagree": 1}, "mean_difference": -0.005, "mean_absolute_difference_as_percent_of_the_mean_size": 36.2, "mean_absolute_difference_in_changes_between_members_as_percent_of_their_mean_size": 188.9}}}, {"quantity": "the largest rise on the whole way from the reactants to the products, any desorption included, in eV", "methods_and_checks": [{"for": ["at neighbouring atoms of two dimers in one row (bare Si and bare Ge)"], "about": "Plane-wave PAW DFT on slabs in the DFT code, with no zero-point terms. A learned potential proposed the structures, r²SCAN+rVV10 converged them, and any other method is a single point on those. This sort of step missed our check against measurements. Against 3 measured activation energies of hydrides' and HCl's sticking on Si(001) and Ge(001), with zero-point terms added and the lowest of our mechanisms for each, r²SCAN+rVV10 was off by 0.33 eV on average (98% of their mean size), and too low in each. On the same structures the error was 0.26 eV (77%) in HSE06-D3(BJ), 0.21 eV (62%) in rev-vdW-DF2, 0.19 eV (57%) in RPBE. An apparent activation energy of sticking is only a rough measure of the saddle's energy from the gas. RPBE has no dispersion term, so can put a state that dispersion binds, as it does a large adsorbed molecule, far too high. The methods' agreement is therefore also counted without it."}, {"for": ["at the two atoms of one dimer (bare Si and bare Ge)"], "about": "Plane-wave PAW DFT on slabs in the DFT code, with no zero-point terms. A learned potential proposed the structures, r²SCAN+rVV10 converged them, and any other method is a single point on those. This sort of step missed our check against measurements. Against 3 measured activation energies of hydrides' and HCl's sticking on Si(001) and Ge(001), with zero-point terms added and the lowest of our mechanisms for each, r²SCAN+rVV10 was off by 0.33 eV on average (98% of their mean size), and too low in each. On the same structures the error was 0.26 eV (77%) in HSE06-D3(BJ), 0.21 eV (62%) in rev-vdW-DF2, 0.19 eV (57%) in RPBE. An apparent activation energy of sticking is only a rough measure of the saddle's energy from the gas. RPBE has no dispersion term, so can put a state that dispersion binds, as it does a large adsorbed molecule, far too high. The methods' agreement is therefore also counted without it. A value “on a cluster” is a hybrid's on the slab, corrected to the named method on a cluster that is cut from it, and so isn't independent of that hybrid's."}], "members": [{"member": "at neighbouring atoms of two dimers in one row (bare Si and bare Ge)", "r²SCAN+rVV10": 0.28, "HSE06-D3(BJ)": 0.3, "rev-vdW-DF2": 0.32, "RPBE": 0.34}, {"member": "at the two atoms of one dimer (bare Si and bare Ge)", "r²SCAN+rVV10": 0.19, "CCSD(T) on a cluster": 0.29, "HSE06-D3(BJ)": 0.19, "rev-vdW-DF2": 0.26, "RPBE": 0.34, "ωB97M-V": 0.3}], "agreement": {"margin": 0.03, "all methods but RPBE and CCSD(T) on a cluster": {"on_each_member's_sign": {"agree": 2, "disagree": 0}, "on_each_pair's_order": {"agree": 1, "disagree": 0}}, "all methods": {"on_each_member's_sign": {"agree": 2, "disagree": 0}, "on_each_pair's_order": {"agree": 0, "disagree": 0, "too_close_to_tell": 1}}, "HSE06-D3(BJ) against r²SCAN+rVV10": {"on_each_member's_sign": {"agree": 2, "disagree": 0}, "on_each_pair's_order": {"agree": 1, "disagree": 0}, "mean_difference": 0.01, "mean_absolute_difference_as_percent_of_the_mean_size": 4.3, "mean_absolute_difference_in_changes_between_members_as_percent_of_their_mean_size": 22.2}, "rev-vdW-DF2 against r²SCAN+rVV10": {"on_each_member's_sign": {"agree": 2, "disagree": 0}, "on_each_pair's_order": {"agree": 1, "disagree": 0}, "mean_difference": 0.055, "mean_absolute_difference_as_percent_of_the_mean_size": 23.4, "mean_absolute_difference_in_changes_between_members_as_percent_of_their_mean_size": 33.3}, "RPBE against r²SCAN+rVV10": {"on_each_member's_sign": {"agree": 2, "disagree": 0}, "on_each_pair's_order": {"agree": 0, "disagree": 0, "too_close_to_tell": 1}, "mean_difference": 0.105, "mean_absolute_difference_as_percent_of_the_mean_size": 44.7, "mean_absolute_difference_in_changes_between_members_as_percent_of_their_mean_size": 100.0}}}, {"quantity": "the saddle's energy from the gas, in eV", "methods_and_checks": [{"for": ["at neighbouring atoms of two dimers in one row (bare Si and bare Ge)"], "about": "Plane-wave PAW DFT on slabs in the DFT code, with no zero-point terms. A learned potential proposed the structures, r²SCAN+rVV10 converged them, and any other method is a single point on those. This sort of step missed our check against measurements. Against 3 measured activation energies of hydrides' and HCl's sticking on Si(001) and Ge(001), with zero-point terms added and the lowest of our mechanisms for each, r²SCAN+rVV10 was off by 0.33 eV on average (98% of their mean size), and too low in each. On the same structures the error was 0.26 eV (77%) in HSE06-D3(BJ), 0.21 eV (62%) in rev-vdW-DF2, 0.19 eV (57%) in RPBE. An apparent activation energy of sticking is only a rough measure of the saddle's energy from the gas. RPBE has no dispersion term, so can put a state that dispersion binds, as it does a large adsorbed molecule, far too high. The methods' agreement is therefore also counted without it."}, {"for": ["at the two atoms of one dimer (bare Si and bare Ge)"], "about": "Plane-wave PAW DFT on slabs in the DFT code, with no zero-point terms. A learned potential proposed the structures, r²SCAN+rVV10 converged them, and any other method is a single point on those. This sort of step missed our check against measurements. Against 3 measured activation energies of hydrides' and HCl's sticking on Si(001) and Ge(001), with zero-point terms added and the lowest of our mechanisms for each, r²SCAN+rVV10 was off by 0.33 eV on average (98% of their mean size), and too low in each. On the same structures the error was 0.26 eV (77%) in HSE06-D3(BJ), 0.21 eV (62%) in rev-vdW-DF2, 0.19 eV (57%) in RPBE. An apparent activation energy of sticking is only a rough measure of the saddle's energy from the gas. RPBE has no dispersion term, so can put a state that dispersion binds, as it does a large adsorbed molecule, far too high. The methods' agreement is therefore also counted without it. A value “on a cluster” is a hybrid's on the slab, corrected to the named method on a cluster that is cut from it, and so isn't independent of that hybrid's."}], "members": [{"member": "at neighbouring atoms of two dimers in one row (bare Si and bare Ge)", "r²SCAN+rVV10": -0.18, "HSE06-D3(BJ)": -0.36, "rev-vdW-DF2": -0.34, "RPBE": 0.34}, {"member": "at the two atoms of one dimer (bare Si and bare Ge)", "r²SCAN+rVV10": -0.23, "CCSD(T) on a cluster": -0.17, "HSE06-D3(BJ)": -0.34, "rev-vdW-DF2": -0.16, "RPBE": 0.34, "ωB97M-V": -0.26}], "agreement": {"margin": 0.03, "all methods but RPBE and CCSD(T) on a cluster": {"on_each_member's_sign": {"agree": 2, "disagree": 0}, "on_each_pair's_order": {"agree": 0, "disagree": 1}}, "all methods": {"on_each_member's_sign": {"agree": 0, "disagree": 2}, "on_each_pair's_order": {"agree": 0, "disagree": 1}}, "HSE06-D3(BJ) against r²SCAN+rVV10": {"on_each_member's_sign": {"agree": 2, "disagree": 0}, "on_each_pair's_order": {"agree": 0, "disagree": 0, "too_close_to_tell": 1}, "mean_difference": -0.145, "mean_absolute_difference_as_percent_of_the_mean_size": 70.7, "mean_absolute_difference_in_changes_between_members_as_percent_of_their_mean_size": 140.0}, "rev-vdW-DF2 against r²SCAN+rVV10": {"on_each_member's_sign": {"agree": 2, "disagree": 0}, "on_each_pair's_order": {"agree": 0, "disagree": 1}, "mean_difference": -0.045, "mean_absolute_difference_as_percent_of_the_mean_size": 56.1, "mean_absolute_difference_in_changes_between_members_as_percent_of_their_mean_size": 460.0}, "RPBE against r²SCAN+rVV10": {"on_each_member's_sign": {"agree": 0, "disagree": 2}, "on_each_pair's_order": {"agree": 0, "disagree": 0, "too_close_to_tell": 1}, "mean_difference": 0.545, "mean_absolute_difference_as_percent_of_the_mean_size": 265.9, "mean_absolute_difference_in_changes_between_members_as_percent_of_their_mean_size": 100.0}}}, {"quantity": "the adsorption energy, in eV", "methods_and_checks": [{"for": ["at neighbouring atoms of two dimers in one row (bare Si and bare Ge)"], "about": "Plane-wave PAW DFT on slabs in the DFT code, with no zero-point terms. A learned potential proposed the structures, r²SCAN+rVV10 converged them, and any other method is a single point on those. This sort of step missed our check against measurements. Against 3 measured activation energies of hydrides' and HCl's sticking on Si(001) and Ge(001), with zero-point terms added and the lowest of our mechanisms for each, r²SCAN+rVV10 was off by 0.33 eV on average (98% of their mean size), and too low in each. On the same structures the error was 0.26 eV (77%) in HSE06-D3(BJ), 0.21 eV (62%) in rev-vdW-DF2, 0.19 eV (57%) in RPBE. An apparent activation energy of sticking is only a rough measure of the saddle's energy from the gas. RPBE has no dispersion term, so can put a state that dispersion binds, as it does a large adsorbed molecule, far too high. The methods' agreement is therefore also counted without it."}, {"for": ["at the two atoms of one dimer (bare Si and bare Ge)"], "about": "Plane-wave PAW DFT on slabs in the DFT code, with no zero-point terms. A learned potential proposed the structures, r²SCAN+rVV10 converged them, and any other method is a single point on those. This sort of step missed our check against measurements. Against 3 measured activation energies of hydrides' and HCl's sticking on Si(001) and Ge(001), with zero-point terms added and the lowest of our mechanisms for each, r²SCAN+rVV10 was off by 0.33 eV on average (98% of their mean size), and too low in each. On the same structures the error was 0.26 eV (77%) in HSE06-D3(BJ), 0.21 eV (62%) in rev-vdW-DF2, 0.19 eV (57%) in RPBE. An apparent activation energy of sticking is only a rough measure of the saddle's energy from the gas. RPBE has no dispersion term, so can put a state that dispersion binds, as it does a large adsorbed molecule, far too high. The methods' agreement is therefore also counted without it. A value “on a cluster” is a hybrid's on the slab, corrected to the named method on a cluster that is cut from it, and so isn't independent of that hybrid's."}], "members": [{"member": "at neighbouring atoms of two dimers in one row (bare Si and bare Ge)", "r²SCAN+rVV10": -0.46, "HSE06-D3(BJ)": -0.66, "rev-vdW-DF2": -0.66, "RPBE": 0.16}, {"member": "at the two atoms of one dimer (bare Si and bare Ge)", "r²SCAN+rVV10": -0.43, "CCSD(T) on a cluster": -0.46, "HSE06-D3(BJ)": -0.53, "rev-vdW-DF2": -0.42, "RPBE": 0.07, "ωB97M-V": -0.56}], "agreement": {"margin": 0.03, "all methods but RPBE and CCSD(T) on a cluster": {"on_each_member's_sign": {"agree": 2, "disagree": 0}, "on_each_pair's_order": {"agree": 0, "disagree": 0, "too_close_to_tell": 1}}, "all methods": {"on_each_member's_sign": {"agree": 0, "disagree": 2}, "on_each_pair's_order": {"agree": 0, "disagree": 1}}, "HSE06-D3(BJ) against r²SCAN+rVV10": {"on_each_member's_sign": {"agree": 2, "disagree": 0}, "on_each_pair's_order": {"agree": 0, "disagree": 0, "too_close_to_tell": 1}, "mean_difference": -0.15, "mean_absolute_difference_as_percent_of_the_mean_size": 33.7, "mean_absolute_difference_in_changes_between_members_as_percent_of_their_mean_size": 333.3}, "rev-vdW-DF2 against r²SCAN+rVV10": {"on_each_member's_sign": {"agree": 2, "disagree": 0}, "on_each_pair's_order": {"agree": 0, "disagree": 0, "too_close_to_tell": 1}, "mean_difference": -0.095, "mean_absolute_difference_as_percent_of_the_mean_size": 23.6, "mean_absolute_difference_in_changes_between_members_as_percent_of_their_mean_size": 700.0}, "RPBE against r²SCAN+rVV10": {"on_each_member's_sign": {"agree": 0, "disagree": 2}, "on_each_pair's_order": {"agree": 0, "disagree": 0, "too_close_to_tell": 1}, "mean_difference": 0.56, "mean_absolute_difference_as_percent_of_the_mean_size": 125.8, "mean_absolute_difference_in_changes_between_members_as_percent_of_their_mean_size": 400.0}}}, {"quantity": "the reaction energy, in eV", "methods_and_checks": [{"for": ["at neighbouring atoms of two dimers in one row (bare Si and bare Ge)"], "about": "Plane-wave PAW DFT on slabs in the DFT code, with no zero-point terms. A learned potential proposed the structures, r²SCAN+rVV10 converged them, and any other method is a single point on those. This sort of step missed our check against measurements. Against 3 measured activation energies of hydrides' and HCl's sticking on Si(001) and Ge(001), with zero-point terms added and the lowest of our mechanisms for each, r²SCAN+rVV10 was off by 0.33 eV on average (98% of their mean size), and too low in each. On the same structures the error was 0.26 eV (77%) in HSE06-D3(BJ), 0.21 eV (62%) in rev-vdW-DF2, 0.19 eV (57%) in RPBE. An apparent activation energy of sticking is only a rough measure of the saddle's energy from the gas. RPBE has no dispersion term, so can put a state that dispersion binds, as it does a large adsorbed molecule, far too high. The methods' agreement is therefore also counted without it."}, {"for": ["at the two atoms of one dimer (bare Si and bare Ge)"], "about": "Plane-wave PAW DFT on slabs in the DFT code, with no zero-point terms. A learned potential proposed the structures, r²SCAN+rVV10 converged them, and any other method is a single point on those. This sort of step missed our check against measurements. Against 3 measured activation energies of hydrides' and HCl's sticking on Si(001) and Ge(001), with zero-point terms added and the lowest of our mechanisms for each, r²SCAN+rVV10 was off by 0.33 eV on average (98% of their mean size), and too low in each. On the same structures the error was 0.26 eV (77%) in HSE06-D3(BJ), 0.21 eV (62%) in rev-vdW-DF2, 0.19 eV (57%) in RPBE. An apparent activation energy of sticking is only a rough measure of the saddle's energy from the gas. RPBE has no dispersion term, so can put a state that dispersion binds, as it does a large adsorbed molecule, far too high. The methods' agreement is therefore also counted without it. A value “on a cluster” is a hybrid's on the slab, corrected to the named method on a cluster that is cut from it, and so isn't independent of that hybrid's."}], "members": [{"member": "at neighbouring atoms of two dimers in one row (bare Si and bare Ge)", "r²SCAN+rVV10": -2.37, "HSE06-D3(BJ)": -2.56, "rev-vdW-DF2": -2.33, "RPBE": -1.8}, {"member": "at the two atoms of one dimer (bare Si and bare Ge)", "r²SCAN+rVV10": -2.19, "CCSD(T) on a cluster": -2.25, "HSE06-D3(BJ)": -2.32, "rev-vdW-DF2": -1.95, "RPBE": -1.45, "ωB97M-V": -2.3}], "agreement": {"margin": 0.03, "all methods but RPBE and CCSD(T) on a cluster": {"on_each_member's_sign": {"agree": 2, "disagree": 0}, "on_each_pair's_order": {"agree": 1, "disagree": 0}}, "all methods": {"on_each_member's_sign": {"agree": 2, "disagree": 0}, "on_each_pair's_order": {"agree": 1, "disagree": 0}}, "HSE06-D3(BJ) against r²SCAN+rVV10": {"on_each_member's_sign": {"agree": 2, "disagree": 0}, "on_each_pair's_order": {"agree": 1, "disagree": 0}, "mean_difference": -0.16, "mean_absolute_difference_as_percent_of_the_mean_size": 7.0, "mean_absolute_difference_in_changes_between_members_as_percent_of_their_mean_size": 33.3}, "rev-vdW-DF2 against r²SCAN+rVV10": {"on_each_member's_sign": {"agree": 2, "disagree": 0}, "on_each_pair's_order": {"agree": 1, "disagree": 0}, "mean_difference": 0.14, "mean_absolute_difference_as_percent_of_the_mean_size": 6.1, "mean_absolute_difference_in_changes_between_members_as_percent_of_their_mean_size": 111.1}, "RPBE against r²SCAN+rVV10": {"on_each_member's_sign": {"agree": 2, "disagree": 0}, "on_each_pair's_order": {"agree": 1, "disagree": 0}, "mean_difference": 0.655, "mean_absolute_difference_as_percent_of_the_mean_size": 28.7, "mean_absolute_difference_in_changes_between_members_as_percent_of_their_mean_size": 94.4}}}]}